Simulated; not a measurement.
{"formula": "InCrZrS3", "space_group": "Cmcm", "property": "electric field gradients and quadrupole couplings", "method": {"name": "r²SCAN", "program": "dft", "known_error": "In our tests on 74 crystals, none a known magnet or with a U, 83 quadrupole couplings lay typically 10% from the measured ones, but small ones can be far off, and in four salts with nearly degenerate d orbitals Fe's Mössbauer splittings were mostly 1.6 to 3 times too large."}, "notes": ["The gradients are for atoms at rest. Vzz is the tensor's principal value of largest size. A coupling is the size of eQVzz/h, for the isotope's tabulated quadrupole moment Q (Stone, IAEA, INDC(NDS)-0833, 2021). A site's number counts its element's sites in the structure's order.", "Spin–orbit coupling is left out, which can move the gradients at and beside In. In our tests it moved some heavy elements' by next to nothing, and Bi's in Bi₂Se₃ by over half.", "The gradients are those of the magnetic state, whose order, uneven filling of the orbitals or slight distortion can give a site a gradient or an asymmetry that the structure's symmetry forbids. Where it makes a site's atoms differ, the largest is given. An NQR line leaves out the hyperfine field of that order, which would split it.", "The remaining notes are on the crystal's structure and ground state.", "A non-collinear magnetic order, of which none was calculated, may be lower.", "Without a U, r²SCAN can turn an insulating sulfide or selenide with moments into a metal, as r²SCAN did GaV₄S₈ in our tests, though most such metals had no gap in HSE06 either.", "r²SCAN can give a metal moments that are too large, or that the real one lacks, and can choose the wrong order."], "caution": "Some of these results are doubtful; see the notes after them.", "structure": {"cell": {"a": 3.649, "b": 13.657, "c": 10.168}, "sites": [["In", "4c", 0, 0.2729, 0.25], ["Cr", "4c", 0, 0.5979, 0.25], ["Zr", "4a", 0, 0, 0], ["S", "4c", 0, 0.9723, 0.25], ["S", "8f", 0, 0.3681, 0.519]], "relaxed_in": "r²SCAN", "starting_structure": "a calculated one from the Open Quantum Materials Database"}, "values": {"sites": {"In": {"Vzz_1e21_V_per_m2": 8.7, "asymmetry": 0.53, "Vzz_axis": "along c", "isotope": "115In", "quadrupole_coupling_size_MHz": 162, "highest_NQR_line_MHz": 26.4}, "Cr": {"Vzz_1e21_V_per_m2": -1.81, "asymmetry": 0.41, "isotope": "53Cr", "quadrupole_coupling_size_MHz": 6.57, "highest_NQR_line_MHz": 3.38}, "Zr": {"Vzz_1e21_V_per_m2": 4.14, "asymmetry": 0.25, "isotope": "91Zr", "quadrupole_coupling_size_MHz": 17.6, "highest_NQR_line_MHz": 5.22}, "S1": {"Vzz_1e21_V_per_m2": 1.83, "asymmetry": 0.72, "isotope": "33S", "quadrupole_coupling_size_MHz": 3.07, "highest_NQR_line_MHz": 1.67}, "S2": {"Vzz_1e21_V_per_m2": 3.58, "asymmetry": 0.11, "isotope": "33S", "quadrupole_coupling_size_MHz": 6.01, "highest_NQR_line_MHz": 3.01}}}, "ground_state": {"method": "r²SCAN", "program": "dft", "energy_above_hull_meV_per_atom": 73, "magnetic_order": "antiferromagnetic"}, "notes_on_the_results": {"notes": ["By Löwdin's projections, In's p orbital along the axis of Vzz holds 0.33 electrons, and the two across it 0.47 each on average. These counts move charge from anions to cations, so they compare only between sites with like neighbours, and to about 0.03 electron. In our tests an imbalance of under 0.2 electron followed the gradient poorly.", "At Cr, Zr, S1 and S2, a coarser mesh of k-points may change the gradient by up to a quarter, or by 0.04 × 10²¹ V/m² where it is small.", "The remaining notes are on the crystal's structure and ground state.", "In its magnetic order, a distortion shifts atoms by up to 0.02 Å, which is averaged out in the structure that is given."]}, "run_times": {"this_property": ["r²SCAN single point with electric field gradients, 2 runs (24 atoms, spin-polarised): 34 s (192 k-points) and 78 s (384 k-points) on 16 vCPUs (AMD EPYC).", "r²SCAN single point (24 atoms, 192 k-points, spin-polarised): 68 s on 16 vCPUs (Intel Xeon).", "Together these used 48 vCPU-minutes."]}}